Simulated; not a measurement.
{"material": "amorphous Sn₅₂In₂₀W₁₈Zn₁₀ oxide", "nominal_atomic_percent": {"In": 6.71, "O": 66.44, "Sn": 17.45, "W": 6.04, "Zn": 3.36}, "how_its_cells_were_made": "The learned potential PET-MAD-S 1.6 cooled 6 melts of about 99 atoms (starting temperature 3200 to 3800 K) at 69 to 84 K/ps, with its pressure corrected to DFT's, to 45% of their starting temperature, and then to 300 K in a few ps. VASP, in r²SCAN+rVV10 without spin, then relaxed each glass's atoms and volume at 0 K. Springs kept the hot anions from pairing. So fast a quench leaves more disorder than a real glass has, and the composition may really crystallise or unmix.", "cell": "Number 4 of 6. One cell's values scatter about the glass's.", "atoms_in_the_cell": {"In": 6, "O": 66, "Sn": 18, "W": 6, "Zn": 3}, "structure": {"method": "A learned potential's quench, last relaxed in r²SCAN+rVV10 by our DFT code.", "cubic_cell_side_angstrom": 11.0, "positions_angstrom": {"In": [[8.58, 10.52, 10.39], [1.39, 6.08, 3.46], [7.08, 10.27, 2.49], [1.4, 9.42, 9.93], [2.19, 1.54, 7.83], [6.93, 8.43, 5.63]], "O": [[7.83, 0.53, 1.07], [1.47, 3.13, 6.4], [7.83, 3.59, 1.46], [7.61, 9.13, 9.17], [5.02, 0.87, 10.4], [0.96, 2.77, 9.11], [4.35, 3.12, 0.58], [2.76, 10.85, 6.66], [0.09, 1.0, 1.74], [3.37, 3.34, 3.29], [6.17, 0.12, 4.38], [7.72, 8.81, 0.65], [5.97, 7.33, 8.59], [1.68, 5.63, 1.44], [10.25, 4.92, 10.55], [1.67, 5.28, 9.77], [7.25, 8.45, 3.37], [2.71, 5.88, 5.0], [8.91, 8.02, 5.44], [7.76, 10.29, 6.37], [6.61, 6.27, 0.92], [2.98, 8.18, 9.28], [9.98, 9.24, 2.43], [7.52, 0.95, 9.16], [9.29, 3.7, 8.2], [2.06, 0.43, 9.73], [0.0, 9.73, 5.03], [5.13, 7.89, 10.72], [4.85, 4.29, 5.5], [6.56, 3.47, 9.84], [5.62, 4.66, 2.66], [3.89, 6.34, 7.57], [10.12, 6.53, 1.77], [3.5, 10.14, 3.83], [1.11, 3.97, 3.91], [9.91, 3.03, 3.12], [9.7, 2.17, 10.83], [0.42, 7.67, 10.61], [7.32, 2.96, 4.53], [10.62, 10.56, 10.33], [0.54, 8.97, 7.94], [8.12, 6.46, 9.88], [0.92, 1.29, 4.14], [0.1, 6.04, 7.49], [5.76, 1.88, 2.31], [2.27, 8.48, 5.91], [4.33, 5.37, 10.26], [1.53, 2.94, 0.62], [9.33, 1.95, 6.06], [5.08, 10.36, 1.68], [7.85, 5.78, 6.7], [0.49, 0.47, 7.07], [10.73, 6.72, 4.41], [5.0, 9.02, 6.21], [8.79, 0.5, 3.57], [6.77, 2.4, 7.0], [9.68, 4.42, 5.42], [2.55, 9.5, 0.87], [4.51, 7.71, 2.38], [5.18, 0.38, 7.57], [2.95, 1.02, 1.7], [4.13, 1.82, 5.16], [3.74, 2.8, 8.68], [1.91, 8.09, 3.05], [5.57, 6.92, 4.83], [8.02, 6.07, 3.51]], "Sn": [[5.35, 3.07, 3.98], [9.71, 6.35, 6.15], [4.48, 10.91, 5.61], [0.52, 1.36, 10.63], [5.68, 1.96, 8.73], [9.27, 7.66, 3.37], [1.71, 2.45, 2.56], [8.06, 3.82, 6.56], [10.69, 10.79, 3.38], [7.74, 0.98, 5.36], [2.93, 3.81, 10.29], [10.84, 2.81, 5.07], [2.95, 3.87, 5.26], [6.16, 6.61, 2.91], [9.01, 1.98, 1.7], [0.04, 4.51, 8.71], [6.1, 4.31, 0.65], [3.87, 7.3, 5.85]], "W": [[0.24, 6.14, 0.44], [4.27, 6.97, 9.28], [7.02, 7.7, 10.33], [4.64, 1.07, 1.14], [1.09, 9.83, 6.51], [3.29, 9.02, 2.42]], "Zn": [[6.78, 10.39, 8.02], [8.45, 4.28, 3.29], [8.38, 2.73, 9.57]]}}, "density": {"method": "The volume that VASP's r²SCAN+rVV10 gave after the learned potential's quench.", "known_error": "It was 4% from the measured density (root mean square) in 45 oxide glasses and dense films.", "g_per_cm3": 6.46}, "thermal_conductivity": {"method": "Calculated by the harmonic theory of Allen and Feldman, in r²SCAN+rVV10 without spin, by our plane-wave PAW DFT code. That relaxed the cell's atoms again at its volume, to 0.003 eV/Å, and found its force constants by perturbation theory, at 500 eV and Γ. They were interpolated to 4×4×4 wavevectors, with the long-ranged forces of the Born charges. A mode's diffusivity sums its couplings to the others by the heat flux, and we gave that sum's delta function a Gaussian's standard deviation of 1.1 meV, which is four spacings of the lower half of the modes. The modes have Bose–Einstein statistics, and the structure is frozen at every temperature. Anharmonicity, the long free paths of sound waves, any electrons' heat and a film's interfaces are left out.", "known_error": "It usually reads low, and it failed its check on films. For about 55 bulk oxide glasses at room temperature, it gave a median 0.8 of the measured value, and 0.65 to 1.1 for eight in ten. About a quarter of those were measured as diffusivities, which we multiplied by our own heat capacities. For 19 oxide and nitride films the median was 0.8 too, but that range was 0.5 to 1.6, and it predicted the changes between one laboratory's films no better than assuming none. In–Zn and In–Ga–Zn oxides read 0.45 to 0.75, and no oxide of Hf or Zr could be checked. Other temperatures are nearly unchecked, and the cold values can be much lower still, as Si₃N₄'s was at 100 K.", "at_300_k_w_per_m_k": 0.625, "along_x_y_and_z_at_300_k_w_per_m_k": [0.628, 0.633, 0.615], "by_temperature_w_per_m_k": {"100 K": 0.357, "150 K": 0.465, "200 K": 0.537, "250 K": 0.589, "300 K": 0.625, "400 K": 0.672, "500 K": 0.698, "600 K": 0.713}}, "dielectric_response": {"method": "Perturbation theory in r²SCAN+rVV10 by our DFT code, on a shifted 2×2×2 mesh, with the ions' part from the harmonic modes at Γ. One soft mode can dominate that part in a cell.", "known_error": "These weren't themselves checked against measurements. In 356 oxide cells both constants were a median 2% above those of a method in VASP, whose static constant erred by about 25% against measured oxides. That one was 1.6 to 1.8 times too high for five of nine films with much La or Zr, and only 0.4 to 0.6 of the four highest measured constants, those of Nb₂O₅, SrTa₂O₆, LaLuO₃ and a bismuth borate.", "electronic_dielectric_constant": 4.08, "static_dielectric_constant": 13.5, "mean_born_charges_e": {"In": 3.52, "O": -2.0, "Sn": 4.13, "W": 5.07, "Zn": 2.15}}, "run_times": ["r²SCAN+rVV10 relaxation, perturbation theory with a field and Allen–Feldman sums in our DFT code (99 atoms): 579 s on 16 vCPUs (AMD EPYC)."]}